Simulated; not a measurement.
{"formula": "Ba(ClO4)2", "space_group": "Fddd", "property": "refractive index and optical absorption", "method": {"name": "r²SCAN by independent particles, moved to HSE06's gap, without excitons, local fields, phonons or spin–orbit coupling", "program": "dft", "known_error": "In our tests on 54 crystals with direct gaps over 1.2 eV, it missed the refractive index measured below the gap by 3% on average, while Abbe numbers were about a quarter too high, and absorption near the edge was often only half the measured."}, "notes": ["The onsets share the error of HSE06's gap. In our tests on 19 crystals other than halides to which it gave over 6 eV, HSE06 missed the measured gap, mostly an edge of absorption, by 0.65 eV on average, and was usually too narrow.", "The remaining notes are on the crystal's structure and ground state.", "The gap in r²SCAN is typically 20 to 30% too narrow, by our tests."], "structure": {"origin_choice": 2, "cell": {"a": 7.28, "b": 11.703, "c": 14.398}, "sites": [["Ba", "8a", 0.125, 0.125, 0.125], ["Cl", "16f", 0.125, 0.4283, 0.125], ["O", "32h", 0.0318, 0.2478, 0.8557], ["O", "32h", 0.0877, 0.3534, 0.2042]], "relaxed_in": "r²SCAN", "starting_structure": "a measured one from the Crystallography Open Database"}, "values": {"refractive_index_at_long_wavelengths": 1.65, "electronic_permittivity": 2.71, "refractive_index_at_589_nm": 1.66, "refractive_index_at_589_nm_by_polarisation": {"along a": 1.66, "along b": 1.67, "along c": 1.65}, "birefringence_at_long_wavelengths": 0.026, "birefringence_at_589_nm": 0.028, "abbe_number": 74, "onset_of_direct_absorption_at_1_per_μm_eV": 8.25, "onset_above_band_gap_eV": 0.24, "onset_of_direct_absorption_at_10_per_μm_eV": 8.32, "direct_absorption_at_589_nm_per_μm": 0, "efficiency_of_an_ideal_solar_cell_0.5_μm_thick_by_direct_absorption_percent": 0.0}, "ground_state": {"method": "r²SCAN", "program": "dft", "energy_above_hull_meV_per_atom": 81, "magnetic_order": "none"}, "notes_on_the_results": {"notes": ["Every transition is moved up by 1.29 eV, which makes the least direct gap 8.01 eV, as in HSE06. That is also its band gap.", "The transition across r²SCAN's least direct gap, at Γ, is forbidden or nearly so: its Kane energy 2|p|²/m is under 0.01 eV. The first transition at that point whose mean Kane energy is 1 eV or more lies 0.31 eV higher.", "Some polarisation reaches 1 per μm at 8.23 eV, and at 8.37 eV all of them do, a spread of 0.14 eV. By axis, it is first reached at 8.23 eV along a, 8.24 eV along b and 8.37 eV along c.", "Up to 15 eV, the mean ε₂, smoothed, has a peak of 3.6 at 10.4 eV."]}, "run_times": {"this_property": ["HSE06 single point with band energies (22 atoms, 3×3×3 k-mesh, bands at 5 k-points): 26 s on 16 vCPUs (AMD EPYC).", "r²SCAN single point with independent-particle optics, 2 runs (22 atoms, 63 k-points): 17 s (1 k-point for the optics, 60 empty bands) and 7.8 min (85 empty bands) on 4 vCPUs (AMD EPYC).", "Together these used 39 vCPU-minutes."]}}